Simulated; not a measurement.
{"formula": "CaCu12", "space_group": "I4/mmm", "property": "electric field gradients and quadrupole couplings", "method": {"name": "r²SCAN", "program": "dft", "known_error": "In our tests on 74 crystals, 83 quadrupole couplings of various elements lay typically 10% from the measured ones, and within 25% four times in five, though small ones can be far off."}, "notes": ["The gradients are for atoms at rest. Vzz is the tensor's principal value of largest size. A coupling is the size of eQVzz/h, for the isotope's tabulated quadrupole moment Q (Stone, IAEA, INDC(NDS)-0833, 2021). A site's number counts its element's sites in the structure's order."], "caution": "Some of these results are doubtful; see the notes after them.", "structure": {"cell": {"a": 8.387, "c": 4.797}, "sites": [["Ca", "2a", 0, 0, 0], ["Cu", "8f", 0.25, 0.25, 0.25], ["Cu", "8i", 0.3563, 0, 0], ["Cu", "8j", 0.2726, 0.5, 0]], "relaxed_in": "r²SCAN", "starting_structure": "a calculated one from the Alexandria database"}, "values": {"sites": {"Ca": {"Vzz_1e21_V_per_m2": 0.13, "asymmetry": 0.0, "isotope": "43Ca", "quadrupole_coupling_size_MHz": 0.133, "highest_NQR_line_MHz": 0.028}, "Cu1": {"Vzz_1e21_V_per_m2": -4.02, "asymmetry": 0.97, "isotope": "63Cu", "quadrupole_coupling_size_MHz": 21.4, "highest_NQR_line_MHz": 12.3}, "Cu2": {"Vzz_1e21_V_per_m2": 2.64, "asymmetry": 0.61, "Vzz_axis": "at right angles to c (towards a neighbouring Cu)", "isotope": "63Cu", "quadrupole_coupling_size_MHz": 14.1, "highest_NQR_line_MHz": 7.46}, "Cu3": {"Vzz_1e21_V_per_m2": -3.9, "asymmetry": 0.0, "Vzz_axis": "at right angles to c", "isotope": "63Cu", "quadrupole_coupling_size_MHz": 20.7, "highest_NQR_line_MHz": 10.4}}}, "ground_state": {"method": "r²SCAN", "program": "dft", "energy_above_hull_meV_per_atom": 27, "magnetic_order": "none"}, "notes_on_the_results": {"notes": ["By Löwdin's projections, Cu1's d orbitals hold 9.79 electrons, and dxy + dx²−y² − (dxz + dyz)/2 − dz² is +0.01, with z along the axis of Vzz; Cu2's d orbitals hold 9.81 electrons, and dxy + dx²−y² − (dxz + dyz)/2 − dz² is 0.00, with z along the axis of Vzz; Cu3's d orbitals hold 9.79 electrons, and dxy + dx²−y² − (dxz + dyz)/2 − dz² is +0.02, with z along the axis of Vzz. These counts move charge from anions to cations, so they compare only between sites with like neighbours, and to about 0.03 electron. A positive imbalance makes Vzz more positive, but uneven p orbitals, which aren't counted, often outweigh it.", "At Ca, a coarser mesh of k-points may change the gradient by up to a quarter, or by 0.04 × 10²¹ V/m² where it is small.", "Where the asymmetry is near 1, Vzz's sign and axis say little."]}, "run_times": {"this_property": ["r²SCAN single point with electric field gradients (13 atoms, 1,215 k-points): 15 s on 16 vCPUs (AMD EPYC).", "r²SCAN single point with electric field gradients (13 atoms, 648 k-points): 34 s on 4 vCPUs (AMD EPYC).", "r²SCAN single point (13 atoms, 500 k-points): 33 s on 4 vCPUs (AMD EPYC).", "Together these used 8.5 vCPU-minutes."]}}